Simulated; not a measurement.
{"formula": "Sc11Nb3O24", "space_group": "P1", "property": "point defect", "of": {"defect": "Nb vacancy", "site": ["Nb", "1a", 0.3928, 0.6759, 0.8419]}, "method": {"name": "r²SCAN supercell at one k-point, searched from several starting structures in PBEsol, relaxed in VASP, given its energies by single points in our DFT code, corrected for its size, and set against HSE06's band edges", "program": "VASP 6.6.1 for the supercells' structures, with our DFT code for their energies, our DFT code for the band edges and the permittivity, and pydefect 0.10.1 for the correction", "known_error": "This sort of defect wasn't checked systematically, but donors' levels deeper than 0.1 eV were 0.4 eV from measured ones on average, and anion vacancies' 0.6 eV; formation energies were 0.5 eV off for Schottky and Frenkel pairs, nearly all in halides, and a like calculation of neutral oxygen vacancies was 0.8 eV off. All those tests but the oxygen vacancies' had VASP's energies for the supercells, and not our DFT code's. The cells weren't relaxed again in our DFT code, which would usually change the energies only slightly."}, "notes": ["The remaining notes are on the crystal's structure and ground state.", "In a wide-gap oxide of Ti, V, Nb, Ta, Mo or W, the gap in r²SCAN is typically 0 to 15% below the measured edge of absorption, by our tests."], "caution": "Some of these results are doubtful; see the notes after them.", "values": {"host_band_gap_eV": 4.8, "stable_charges": null, "transition_levels": [{"charges": "+3/+1", "above_valence_band_eV": null, "below_conduction_band_eV": null}, {"charges": "+1/0", "above_valence_band_eV": null, "below_conduction_band_eV": null}, {"charges": "0/-1", "above_valence_band_eV": 1.67, "below_conduction_band_eV": 3.13}, {"charges": "-1/-5", "above_valence_band_eV": 1.89, "below_conduction_band_eV": 2.91}], "formation_energy_with_fermi_level_at_valence_band_top_eV": {"+3": 3.01, "+2": 4.29, "+1": null, "0": 6.76, "-1": 8.43, "-2": null, "-3": null, "-4": null, "-5": null}, "formation_energy_with_fermi_level_in_mid_gap_eV": null, "growth_for_these_energies": {"favours_the_defect": "most", "chemical_potentials_from_elements_at_0_K_eV": {"Nb": -7.77}, "in_equilibrium_with": ["the phases into which the crystal would decompose, in its place", "O₂ gas at 1000 K and 1 bar", "solid Sc₂O₃ from the Materials Project", "solid ScNbO₄ from the Materials Project"]}, "opposite_growth": {"chemical_potentials_from_elements_at_0_K_eV": {"Nb": -0.74}, "in_equilibrium_with": ["the phases into which the crystal would decompose, in its place", "solid Sc₂O₃ from the Materials Project", "solid ScNbO₄ from the Materials Project", "solid ScNb₃O₆ from our own calculations"], "adds_to_formation_energy_eV": 7.03}, "unpaired_electrons": {"+3": 2, "+1": 0, "0": 1, "-1": 0, "-5": null}}, "structure": {"cell": {"a": 7.866, "b": 7.887, "c": 7.921, "alpha": 71.33, "beta": 72.25, "gamma": 72.31}, "sites": [["Sc", "1a", 0, 0, 0], ["Sc", "1a", 0.02, 0.7955, 0.6767], ["Sc", "1a", 0.1776, 0.3567, 0.8835], ["Sc", "1a", 0.2123, 0.1602, 0.5556], ["Sc", "1a", 0.3159, 0.971, 0.2177], ["Sc", "1a", 0.4994, 0.4954, 0.4864], ["Sc", "1a", 0.5347, 0.2833, 0.176], ["Sc", "1a", 0.6789, 0.8613, 0.3817], ["Sc", "1a", 0.7099, 0.6495, 0.0634], ["Sc", "1a", 0.8231, 0.4649, 0.7112], ["Sc", "1a", 0.8914, 0.1789, 0.3511], ["Nb", "1a", 0.0995, 0.5815, 0.2858], ["Nb", "1a", 0.3928, 0.6759, 0.8419], ["Nb", "1a", 0.6062, 0.0791, 0.7762], ["O", "1a", 0.0194, 0.2416, 0.7842], ["O", "1a", 0.0208, 0.3498, 0.4033], ["O", "1a", 0.0982, 0.1642, 0.1095], ["O", "1a", 0.1123, 0.9897, 0.4583], ["O", "1a", 0.1904, 0.8041, 0.1544], ["O", "1a", 0.2032, 0.8935, 0.7818], ["O", "1a", 0.2502, 0.5063, 0.0333], ["O", "1a", 0.2794, 0.5882, 0.6887], ["O", "1a", 0.3298, 0.4332, 0.3643], ["O", "1a", 0.3787, 0.2137, 0.6912], ["O", "1a", 0.4371, 0.0641, 0.3713], ["O", "1a", 0.4749, 0.1511, 0.0073], ["O", "1a", 0.52, 0.7443, 0.285], ["O", "1a", 0.5157, 0.8382, 0.8952], ["O", "1a", 0.588, 0.6626, 0.6169], ["O", "1a", 0.6056, 0.4887, 0.9466], ["O", "1a", 0.6918, 0.3027, 0.6441], ["O", "1a", 0.6911, 0.4024, 0.2686], ["O", "1a", 0.742, 0.9841, 0.5552], ["O", "1a", 0.7774, 0.0793, 0.1919], ["O", "1a", 0.8303, 0.9384, 0.8685], ["O", "1a", 0.8809, 0.7072, 0.1903], ["O", "1a", 0.9333, 0.5636, 0.8676], ["O", "1a", 0.9698, 0.6586, 0.5079]], "relaxed_in": "r²SCAN", "starting_structure": "a calculated one from the Materials Project"}, "ground_state": {"method": "r²SCAN", "program": "our DFT code", "energy_above_hull_meV_per_atom": 8, "magnetic_order": "none"}, "notes_on_the_results": {"notes": ["Charges from +3 to −5 were calculated, in a supercell of 114 atoms whose images lie 9.3 Å apart. There, at one mean-value k-point, away from Γ, VASP relaxed 87 defect structures with PBEsol, and then, with r²SCAN, the best at each charge that the defect held. A relaxation stops, often at its first step in the second functional, once it is predicted to gain under 4 meV more in the first or 8 meV in the second, and that gain is counted. One that runs out of steps may have up to 50 meV left. The size correction (after Kumagai and Oba) uses a static permittivity of 25 to 35 by axis. Of three sites it is on the one that is lowest at a charge of −5, by 1.64 and 1.85 eV in PBEsol. Its other charges were started only there, and on another site its levels may differ.", "Aligned by the mean electrostatic potential, HSE06's valence-band top lies 0.67 eV below r²SCAN's, and its conduction-band bottom 0.46 eV above r²SCAN's, whose gap is 3.67 eV with the supercell's settings. Unless it is said below, a deep level stays put while those edges move, so its depth changes by that edge's shift.", "The formation energies and levels are from single points in our DFT code with r²SCAN, at the same k-point, on the structures that VASP relaxed: the perfect cell's and the defect's at charges of +3, +2, +1, 0, −1, −2, −3, −4 and −5. The elements' energies are our DFT code's too, as the chemical potentials are. The structures, the spins, the orbitals that decide which states count and the relaxation that follows a capture are VASP's. So are r²SCAN's own gap and band edges above.", "The level (−1/−5) takes more than one electron at once, but a charge between may be stable, so a negative U isn't shown.", "At a charge of −5, its 6 nearest O (at first 1.94 to 2.08 Å away) move by 0.1 to 0.4 Å outwards. At a charge of −1, one O atom nearby moves 2.0 Å, into the empty site, and then has 2 O at 1.47 Å. At a charge of 0, with one unpaired electron and 85% of the atoms' spin on three O, one O atom nearby moves 2.0 Å, into the empty site, and then has 2 O at 1.36 Å. At a charge of +3, with two unpaired electrons and 77% of the atoms' spin on four O, one O atom nearby moves 1.6 Å, and then has 2 O at 1.37 Å, while one other O atom moves 1.0 Å, and 5 atoms have between them formed 3 O–O bonds of 1.34 to 1.37 Å.", "At a charge of +1 it or the atoms near it can rearrange, but the best such structure that was found misses being stable by 0.38 eV where it comes nearest: one O atom nearby moves 1.2 Å towards the site, and then has 2 O at 1.42 to 1.59 Å, while one other O atom moves 1.0 Å towards the site, and 4 atoms have between them formed 2 O–O bonds of 1.39 to 1.42 Å.", "These energies put the crystal 8 meV per atom above its competing phases of other formulas, which is within the functional's error, so it is taken as level with them, which narrows the chemical potentials' range or fixes them.", "At a charge of −3 or above, the vacancy's holes can bond the anions around it in many ways. So further starting structures brought those anions together, or moved one towards the empty site. The most promising new structures, if any, were also relaxed in r²SCAN, and count where it finds them clearly lower. A still lower one isn't ruled out. At a charge of −5 the correction for the cell's size is 2.1 eV. It takes the charge as a point, and hasn't been tested here at so high a charge, so what rests on that state is less sure than usual.", "The closed shell at a charge of +1 came out unstable beside a stable open one, from whose structure it wasn't started. So a lower form or spin of it may have been missed, and its energy and levels aren't settled. With the Fermi level at the conduction-band bottom, Sc on Nb's site and a distant vacancy of Sc together may cost less, so there this vacancy may turn into such a pair.", "These numbers aren't settled, and are only for information. The charges that came out stable are +3, 0, −1 and −5. With the Fermi level at the valence-band top, the formation energy came out at 5.88 eV at a charge of +1. Counted from the valence-band top, the runs put the level (+3/0) at 1.25 eV.", "O₂ is taken as no richer than at 1000 K and 1 bar, and all else is at 0 K. With the Fermi level near enough to the conduction-band bottom its energy is below zero, so it would form until it had pushed the Fermi level back.", "The size correction reaches 2.1 eV, so the energy at a charge of −5 is less sure. Each charge's spin was chosen at a k-point that splits degenerate levels, and in PBEsol unless another came close there, so a higher one may be the true one. Only the nearest neighbours are listed, so longer bonds may be left out. In such a compound of Nb, HSE06's gap may be too wide as well as too narrow, and the levels' depths err with it. The edges' error also passes into the formation energies of charged states, and of those with a shallow or localised carrier.", "Separate calculations, on this crystal or similar ones, suggest that, at a charge of −2, −3, −4 or −5, the vacancy may have a lower structure than this search found, in which an atom of another element has left its own site for the empty one. So the values that this is estimated to change most aren't given, and others may be off by some tenths of an eV. The other values and notes are for the structures that were found, which may persist behind a barrier that wasn't calculated."]}, "run_times": {"this_property": ["Our DFT code, r²SCAN single point (38 atoms, 3×3×3 k-mesh): 71 s on 4 vCPUs (AMD EPYC).", "Our DFT code, HSE06 single point with band energies (38 atoms, 12 k-points, bands at 3 k-points): 5.1 min on 16 vCPUs (Intel Xeon).", "Our DFT code, r²SCAN single point with band energies (38 atoms, 60 k-points, bands at 4 k-points): 29 s on 16 vCPUs (AMD EPYC).", "Our DFT code, r²SCAN DFPT Γ-point phonons, permittivity and Born charges with their ground state (38 atoms, 3×3×3 k-mesh, further k-points of its own for the field's response): 4.9 min on 16 vCPUs (AMD EPYC).", "pydefect, finite-size charge corrections, 99 runs: 2 to 4 s each on 4 vCPUs, summing to 3.9 min.", "Our DFT code, r²SCAN single point, 10 runs (1 k-point): from 41 s (113 atoms, charged cell) to 3.5 min (113 atoms, spin-polarised, charged cell) on 4 vCPUs (Intel Xeon), summing to 21 min.", "Its runs, timed or not, include those on the perfect crystal, and any on an element, but not those behind its hull of competing phases."]}}